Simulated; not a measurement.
{"material": "amorphous Ti₈₆La₁₄ oxide", "nominal_atomic_percent": {"La": 4.78, "O": 65.87, "Ti": 29.35}, "how_its_cells_were_made": "The learned potential PET-MAD-S 1.6 cooled 6 melts of about 99 atoms (starting temperature 2800 to 3200 K) at 62 to 71 K/ps, with its pressure corrected to DFT's, to 45% of their starting temperature, and then to 300 K in a few ps. VASP, in r²SCAN+rVV10 without spin, then relaxed each glass's atoms and volume at 0 K. Springs kept the hot anions from pairing. So fast a quench leaves more disorder than a real glass has, and the composition may really crystallise or unmix.", "cells": 6, "density": {"method": "The volume that VASP's r²SCAN+rVV10 gave after the learned potential's quench.", "known_error": "It was 4% from the measured density (root mean square) in 45 oxide glasses and dense films.", "g_per_cm3": 4.37}, "thermal_conductivity": {"method": "Calculated by the harmonic theory of Allen and Feldman, in r²SCAN+rVV10 without spin, by our plane-wave PAW DFT code. That relaxed each cell's atoms again at its volume, to 0.003 eV/Å, and found its force constants by perturbation theory, at 500 eV and Γ. They were interpolated to 4×4×4 wavevectors, with the long-ranged forces of the Born charges. A mode's diffusivity sums its couplings to the others by the heat flux, and we gave that sum's delta function a Gaussian's standard deviation of 1.1 to 1.2 meV, which is four spacings of the lower half of the modes. The modes have Bose–Einstein statistics, and the structure is frozen at every temperature. Anharmonicity, the long free paths of sound waves, any electrons' heat and a film's interfaces are left out.", "known_error": "It usually reads low, and it failed its check on films. For about 55 bulk oxide glasses at room temperature, it gave a median 0.8 of the measured value, and 0.65 to 1.1 for eight in ten. About a quarter of those were measured as diffusivities, which we multiplied by our own heat capacities. For 19 oxide and nitride films the median was 0.8 too, but that range was 0.5 to 1.6, and it predicted the changes between one laboratory's films no better than assuming none. In–Zn and In–Ga–Zn oxides read 0.45 to 0.75, and no oxide of Hf or Zr could be checked. Other temperatures are nearly unchecked, and the cold values can be much lower still, as Si₃N₄'s was at 100 K.", "numerical_tests": "In tests on three to fourteen oxide cells each, other k-points, a higher cutoff or HSE06 moved the value at 300 K by under 2%. Twice the atoms moved Al₂O₃'s by 2%, and SiO₂'s by −1 ± 8%. VASP's force constants, with our own sum, agreed within 3% in two cells.", "cautions": ["Some of these results are doubtful; see the notes after them."], "at_300_k_w_per_m_k": 1.08, "its_standard_error_over_the_cells": 0.01, "by_cell_at_300_k_w_per_m_k": {"1": 1.05, "2": 1.07, "3": 1.06, "4": 1.1, "5": 1.11, "6": 1.08}, "thermal_diffusivity_at_300_k_mm2_per_s": 0.417, "by_temperature_w_per_m_k": {"100 K": 0.483, "150 K": 0.71, "200 K": 0.876, "250 K": 0.994, "300 K": 1.08, "400 K": 1.19, "500 K": 1.25, "600 K": 1.28}, "notes_on_the_results": {"cautions": ["In cell 4, some interpolated modes away from Γ are imaginary, and are left out.", "In cell 4, halving or doubling the Gaussian changes the value at 100 K by 12%."]}}, "minimum_thermal_conductivity": {"method": "Cahill and Pohl's formula, for comparison, with the speeds of sound from Voigt's averages of VASP's r²SCAN+rVV10 elastic constants. For those a learned potential proposed how the ions follow a strain.", "known_error": "For about 75 oxides and nitrides, the value at 300 K was a median 1.0 times the measured one, and 0.7 to 1.6 for eight in ten. Such cells' Young's moduli average about a fifth under the measured ones, so the speeds are probably a tenth low.", "longitudinal_and_transverse_speeds_km_per_s": [6.14, 3.17], "at_300_k_w_per_m_k": 1.1, "at_high_temperature_w_per_m_k": 1.3}, "thermodynamics": {"method": "Our harmonic sums over the same r²SCAN+rVV10 modes of our DFT code, at constant volume.", "known_error": "They weren't checked against measurements. They leave out anharmonicity, expansion, the glass transition and the configurational entropy.", "heat_capacity_j_per_g_k": {"100 K": 0.221, "150 K": 0.352, "200 K": 0.456, "250 K": 0.534, "300 K": 0.592, "400 K": 0.666, "500 K": 0.708, "600 K": 0.734}, "vibrational_entropy_at_300_k_j_per_k_and_mole_of_atoms": 18.0, "zero_point_energy_mev_per_atom": 72.1}, "vibrations": {"method": "Our sums over the same harmonic r²SCAN+rVV10 modes and Allen–Feldman diffusivities of our DFT code, with the cells pooled. A participation ratio is 1 where all atoms share a mode's energy equally.", "known_error": "They weren't checked against measurements. In four cells of various glasses, VASP's wavenumbers agreed within about 5 cm⁻¹ (root mean square). So small a cell describes the lowest band poorly, and overstates a localised mode's participation ratio.", "columns": ["per cent of the modes", "their mean diffusivity in mm²/s", "per cent of the conductivity at 300 K", "their mean participation ratio at Γ", "per cent of the infrared intensity at Γ, by the Born charges of every cell"], "by_wavenumber_per_cm": {"0 to 50": [1.1, 1.116, 4.0, 0.11, 0.1], "50 to 100": [5.2, 0.593, 9.8, 0.19, 1.2], "100 to 150": [7.6, 0.51, 12.2, 0.34, 2.2], "150 to 200": [8.5, 0.469, 12.2, 0.45, 3.5], "200 to 250": [8.8, 0.442, 11.5, 0.48, 6.7], "250 to 300": [8.8, 0.424, 10.5, 0.48, 9.9], "300 to 350": [8.3, 0.403, 8.9, 0.48, 10.5], "350 to 400": [8.1, 0.363, 7.3, 0.44, 10.7], "400 to 450": [7.4, 0.34, 5.9, 0.44, 9.5], "450 to 500": [6.7, 0.313, 4.5, 0.41, 9.4], "500 to 550": [6.2, 0.296, 3.6, 0.36, 10.1], "550 to 600": [5.4, 0.302, 2.9, 0.35, 8.8], "600 to 650": [4.6, 0.288, 2.1, 0.34, 6.3], "650 to 700": [3.1, 0.272, 1.2, 0.29, 3.6], "700 to 750": [2.7, 0.284, 1.0, 0.29, 2.3], "750 to 800": [2.8, 0.307, 1.0, 0.28, 2.0], "800 to 850": [2.3, 0.331, 0.8, 0.22, 1.7], "850 to 900": [1.7, 0.261, 0.4, 0.13, 0.9], "900 to 950": [0.6, 0.132, 0.1, 0.05, 0.4], "950 to 1000": [0.1, 0.255, 0.0, 0.05, 0.1]}}, "dielectric_response": {"method": "Perturbation theory in r²SCAN+rVV10 by our DFT code, on a shifted 2×2×2 mesh, with the ions' part from the harmonic modes at Γ. One soft mode can dominate that part in a cell, so these are medians over every cell.", "known_error": "These weren't themselves checked against measurements. In 356 oxide cells both constants were a median 2% above those of a method in VASP, whose static constant erred by about 25% against measured oxides. That one was 1.6 to 1.8 times too high for five of nine films with much La or Zr, and only 0.4 to 0.6 of the four highest measured constants, those of Nb₂O₅, SrTa₂O₆, LaLuO₃ and a bismuth borate.", "electronic_dielectric_constant": 5.35, "static_dielectric_constant": 32.3, "mean_born_charges_e": {"La": 4.56, "O": -2.64, "Ti": 5.2}}, "run_times": ["r²SCAN+rVV10 relaxation, perturbation theory with a field and Allen–Feldman sums in our DFT code, 6 runs (97 to 102 atoms): 490 to 627 s each on 16 vCPUs (AMD EPYC)."]}